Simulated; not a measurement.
{"formula": "IrPS", "space_group": "Pca2_1", "property": "spin–orbit splittings at the band edges", "method": {"name": "r²SCAN with spin–orbit coupling", "program": "dft", "known_error": "In our tests on 11 semiconductors with no atom heavier than tellurium, r²SCAN's split-off energies were typically 5% under the measured ones (in Carrier and Wei, arXiv:cond-mat/0403409), while its gaps are usually too narrow, and its spin splittings have had only one test against measurement (Sakano et al., arXiv:1205.3005)."}, "notes": ["The bands, and so the gap, were made self-consistent with spin–orbit coupling, with no atom moved.", "Coordinates of k are in the reciprocal axes of the conventional cell.", "The remaining notes are on the crystal's structure and ground state.", "The gap in r²SCAN is typically 20 to 30% too narrow, by our tests.", "With spin–orbit coupling a gap in r²SCAN is usually too narrow, so it needn't be nearer the real one than the gap without."], "values": {"r²SCAN_gap_without_the_coupling_eV": 1.93, "r²SCAN_gap_with_the_coupling_eV": 1.83, "valence_top_at": "near k = (0.42, 0.5, 0)", "conduction_bottom_at": "near k = (0.02, 0, 0)", "valence_spin_splitting_meV": 120, "conduction_spin_splitting_meV": 8, "conduction_spin_splitting_coefficient_α_eV_Å": 0.18}, "structure": {"cell": {"a": 5.666, "b": 5.691, "c": 5.652}, "sites": [["Ir", "4a", 0.008, 0.2417, 0], ["P", "4a", 0.112, 0.1337, 0.3848], ["S", "4a", 0.1095, 0.642, 0.105]], "relaxed_in": "r²SCAN", "starting_structure": "a calculated one from the Open Quantum Materials Database"}, "ground_state": {"method": "r²SCAN", "program": "dft", "energy_above_hull_meV_per_atom": 0, "magnetic_order": "none"}, "notes_on_the_results": {"notes": ["Without the coupling, neither edge is a threefold level that lies clear of the other bands, so no split-off energy is given.", "Spins at the valence edge: the band's two branches lie 124 meV apart. The edge lies 0.092 Å⁻¹ from the zone-boundary point k = (0.5, 0.5, 0), where time reversal makes them meet, and 80 meV higher than the band there. The mean of the two branches is higher at the edge too, and without the coupling the edge already lies 0.11 Å⁻¹ from that point. So it has been moved by something besides the splitting, and no linear coefficient describes it. Close to that point the band's branches part by 2αk, with α of 1.41 eV Å along [1 0 0] and next to nothing across it, which doesn't count as the edge's.", "Spins at the conduction edge: the band's two branches lie 8.1 meV apart. The edge lies 0.023 Å⁻¹ from Γ, where time reversal makes them meet, and under 1 meV lower than the band there. Near Γ they part by 2αk, with a linear coefficient α of 0.18 eV Å along [1 0 0], 0.11 along [0 1 0], and next to nothing at right angles to both. The spins circle round the point at right angles to k, in Rashba's pattern. Their component along any one axis makes up at most 73% of their squared length, with each direction of k weighted by its splitting squared. Rashba's pattern makes up 94% of the spins' squared length, with the same weights."]}, "run_times": {"this_property": ["r²SCAN+SOC single point with band energies (12 atoms, 54 k-points, with a search for the band edges over many further k-points): 31 s on 16 vCPUs (AMD EPYC)."]}}